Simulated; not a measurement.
{"formula": "MgPt4CuGa2", "space_group": "R-3m", "property": "electric field gradients and quadrupole couplings", "method": {"name": "r²SCAN", "program": "dft", "known_error": "These runs use's own PAW data, which differ from the ground state's."}, "notes": ["The gradients are for atoms at rest. Vzz is the tensor's principal value of largest size. A coupling is the size of eQVzz/h, for the isotope's tabulated quadrupole moment Q (Stone, IAEA, INDC(NDS)-0833, 2021). A site's number counts its element's sites in the structure's order.", "Spin–orbit coupling is left out, which can move the gradients at and beside Pt. In our tests it moved some heavy elements' by next to nothing, and Bi's in Bi₂Se₃ by over half."], "caution": "Some of these results are doubtful; see the notes after them.", "values": {"sites": {"Mg": {"Vzz_1e21_V_per_m2": 0.07, "asymmetry": 0.0, "isotope": "25Mg", "quadrupole_coupling_size_MHz": 0.337, "highest_NQR_line_MHz": 0.101}, "Pt1": {"Vzz_1e21_V_per_m2": 4.03, "asymmetry": 0.0, "Vzz_axis": "along c (along its bonds to Ga and Mg)"}, "Pt2": {"Vzz_1e21_V_per_m2": -5.12, "asymmetry": 0.0, "Vzz_axis": "along c (along its bonds to Cu and Ga)"}, "Cu": {"Vzz_1e21_V_per_m2": -0.23, "asymmetry": 0.0, "isotope": "63Cu", "quadrupole_coupling_size_MHz": 1.2, "highest_NQR_line_MHz": 0.6}, "Ga": {"Vzz_1e21_V_per_m2": 0.27, "asymmetry": 0.0, "isotope": "69Ga", "quadrupole_coupling_size_MHz": 1.1, "highest_NQR_line_MHz": 0.549}}}, "structure": {"cell": {"a": 4.338, "c": 21.263}, "sites": [["Mg", "3a", 0, 0, 0], ["Pt", "6c", 0, 0, 0.1263], ["Pt", "6c", 0, 0, 0.377], ["Cu", "3b", 0, 0, 0.5], ["Ga", "6c", 0, 0, 0.2496]], "relaxed_in": "r²SCAN", "starting_structure": "a calculated one from the Alexandria database"}, "ground_state": {"method": "r²SCAN", "program": "dft", "energy_above_hull_meV_per_atom": 70, "magnetic_order": "none"}, "notes_on_the_results": {"notes": ["By Löwdin's projections in the DFT code, Pt1's d orbitals hold 9.15 electrons, and dxy + dx²−y² − (dxz + dyz)/2 − dz² is −0.02, with z along the axis of Vzz; Pt2's d orbitals hold 9.21 electrons, and dxy + dx²−y² − (dxz + dyz)/2 − dz² is +0.02, with z along the axis of Vzz. These counts move charge from anions to cations, so they compare only between sites with like neighbours, and to about 0.03 electron. A positive imbalance makes Vzz more positive, but uneven p orbitals, which aren't counted, often outweigh it.", "The gradient at Pt1 and Pt2 is what is left of large parts that cancel.", "At Mg, Cu and Ga, a coarser mesh of k-points may change the gradient by up to a quarter, or by 0.04 × 10²¹ V/m² where it is small.", "We haven't compared a gradient at Pt1 and Pt2 with measurement, so the known error doesn't cover it."]}, "run_times": {"this_property": ["r²SCAN single point with electric field gradients (8 atoms, 4,000 k-points): 72 s on 4 vCPUs (Intel Xeon).", "r²SCAN single point with electric field gradients on a coarser k-mesh as a check (8 atoms, 1,728 k-points): 25 s on 4 vCPUs (Intel Xeon).", "r²SCAN single point (8 atoms, 864 k-points): 25 s on 4 vCPUs (AMD EPYC).", "Together these used 8.1 vCPU-minutes."]}}